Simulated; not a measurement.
{"formula": "HgSn2Br6", "space_group": "C2/m", "property": "orbital make-up of the electronic states", "method": {"name": "r²SCAN+rVV10, with Löwdin's projections of the states", "program": "our DFT code", "known_error": "In our tests on 61 crystals, our DFT code and VASP agreed within 0.05 eV on a centre and 1 point on a share nine times in ten, but another choice of orbitals often changes a share by 10 to 60% of itself, and typically moves a centre by 0.1 eV, or by 0.3 for an early metal's d and 0.7 for a metal's p."}, "notes": ["Our DFT code projects the states on free atoms' orbitals, made orthogonal by Löwdin's method, and our own script averages over energy, so counts and shares are approximate.", "A shell's centre is the mean energy of the middle 80% of its filled states, over all its element's atoms, and its marks are the means around their 10% and 90% points. Its count includes its share of the bonds, so a formally empty shell has one too.", "Energies are from the valence-band top, and states are counted down to −17 eV. A shell may have gaps between its marks, so its centre is a mean and needn't be a level. Weight in a distant band can pull a mark far out, and the centre too.", "The shares of the highest filled and the lowest empty state are means over any states that are degenerate with them. Those within 0.3 eV can differ, since a flatter band nearby can outweigh that state.", "These states are calculated without spin–orbit coupling, which would split Br 4p, Hg 5d and Sn 5p.", "The remaining notes are on the crystal's structure and ground state.", "The gap of a halide in r²SCAN+rVV10 is typically 25 to 35% too narrow, by our tests."], "caution": "Some of these results are doubtful; see the notes after them.", "values": {"filled_shells": {"Hg 5d": {"electrons_per_atom": 10.0, "centre_eV": -6.06, "lower_mark_eV": -6.5, "upper_mark_eV": -4.9}, "Sn 5s": {"electrons_per_atom": 1.9, "centre_eV": -4.85, "lower_mark_eV": -7.3, "upper_mark_eV": -0.4}, "Sn 5p": {"electrons_per_atom": 1.5, "centre_eV": null, "lower_mark_eV": null, "upper_mark_eV": -1.2}, "Br 4p": {"electrons_per_atom": 5.4, "centre_eV": -2.1, "lower_mark_eV": -4.4, "upper_mark_eV": -0.7}}, "shares_within_0.3_eV_of_the_valence_band_top_percent": {"Br 4p": 69, "Sn 5s": 24, "Sn 5p": 6, "Hg 5d": 1, "the rest": 1}, "shares_within_0.3_eV_of_the_conduction_band_bottom_percent": {"Br 4p": 37, "Sn 5p": 4, "Sn 5s": 1, "the rest": 57}, "shares_of_the_highest_filled_state_percent": {"Br 4p": 68, "Sn 5s": 26, "Sn 5p": 4, "Hg 5d": 1, "the rest": 1}, "shares_of_the_lowest_empty_state_percent": {"Br 4p": 37, "Sn 5s": 2, "Sn 5p": 2, "the rest": 59}}, "structure": {"cell": {"a": 14.71, "b": 4.245, "c": 8.816, "beta": 87.23}, "sites": [["Hg", "2a", 0, 0, 0], ["Sn", "4i", 0.3794, 0, 0.6316], ["Br", "4i", -0.0352, 0, 0.3009], ["Br", "4i", 0.2471, 0, 0.324], ["Br", "4i", 0.369, 0, 0.9476]], "relaxed_in": "r²SCAN+rVV10", "starting_structure": "a calculated one from the Alexandria database"}, "ground_state": {"method": "r²SCAN+rVV10", "program": "our DFT code", "energy_above_hull_meV_per_atom": 15, "magnetic_order": "none"}, "notes_on_the_results": {"notes": ["Part of Sn 5p lies far down, among the s bands, which pull its lower mark down to −14.1 eV, and can pull its centre too, which comes out at −3.98 eV, so neither is given as a value.", "The rest of the states lies in shells that aren't named, such as most elements' outer s, or in no orbital, as between the atoms. At the conduction-band bottom it is so large that the named shells are a poor description. Most metals' empty p shells aren't projected on, so their neighbours' counts and shares take in part of that weight.", "The remaining notes are on the crystal's structure and ground state.", "The crystal's relaxation moved far from the starting structure."]}, "run_times": {"this_property": ["Our DFT code, r²SCAN+rVV10 single point with density of states (9 atoms, 108 k-points, 1,372-point k-mesh for the density of states): 59 s on 16 vCPUs (Intel Xeon)."]}}